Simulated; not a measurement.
{"formula": "YOS", "space_group": "Cmce", "property": "electric field gradients and quadrupole couplings", "method": {"name": "r²SCAN", "program": "dft", "known_error": "In our tests on 74 crystals, 83 quadrupole couplings of various elements lay typically 10% from the measured ones, and within 25% four times in five, though small ones can be far off."}, "notes": ["The gradients are for atoms at rest. Vzz is the tensor's principal value of largest size. A coupling is the size of eQVzz/h, for the isotope's tabulated quadrupole moment Q (Stone, IAEA, INDC(NDS)-0833, 2021).", "The remaining notes are on the crystal's structure and ground state.", "The gap in r²SCAN is typically 20 to 30% too narrow, by our tests."], "caution": "Some of these results are doubtful; see the notes after them.", "structure": {"cell": {"a": 12.416, "b": 5.668, "c": 5.659}, "sites": [["Y", "8d", 0.1644, 0, 0], ["O", "8e", 0.25, 0.2421, 0.25], ["S", "8f", 0, 0.1301, 0.6307]], "relaxed_in": "r²SCAN", "starting_structure": "a calculated one from the Alexandria database"}, "values": {"sites": {"Y": {"Vzz_1e21_V_per_m2": 6.56, "asymmetry": 0.56}, "O": {"Vzz_1e21_V_per_m2": 1.01, "asymmetry": 0.87, "Vzz_axis": "at 87° to its shortest bond (to Y)", "isotope": "17O", "quadrupole_coupling_size_MHz": 0.626, "highest_NQR_line_MHz": 0.169}, "S": {"Vzz_1e21_V_per_m2": 25.2, "asymmetry": 0.05, "isotope": "33S", "quadrupole_coupling_size_MHz": 42.2, "highest_NQR_line_MHz": 21.1}}}, "ground_state": {"method": "r²SCAN", "program": "dft", "energy_above_hull_meV_per_atom": 38, "magnetic_order": "none"}, "notes_on_the_results": {"notes": ["By Löwdin's projections, O's p orbital along the axis of Vzz holds 1.67 electrons, and the two across it 1.67 each on average. These counts move charge from anions to cations, so they compare only between sites with like neighbours, and to about 0.03 electron. In our tests an imbalance of under 0.2 electron followed the gradient poorly.", "Where the asymmetry is near 1, Vzz's sign and axis say little."]}, "run_times": {"this_property": ["r²SCAN single point with electric field gradients (12 atoms, 200 k-points): 10 s on 4 vCPUs (AMD EPYC).", "r²SCAN single point (12 atoms, 200 k-points): 14 s on 4 vCPUs (AMD EPYC).", "Together these used 96 vCPU-seconds."]}}